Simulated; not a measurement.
{"formula": "EuSi", "space_group": "Cmcm", "property": "Mössbauer parameters", "of": {"nucleus": "151Eu"}, "method": {"name": "r²SCAN", "program": "dft", "known_error": "In our tests its isomer shifts missed 26 measured ones by 1.3 mm/s on average, of a range of 14."}, "notes": ["The parameters are for atoms at rest. Velocities are for the γ ray of 21.54 keV. The coupling is eQVzz, for the ground level's tabulated quadrupole moment Q of +903 mb (Stone, IAEA, INDC(NDS)-0833, 2021).", "The isomer shift is against EuF₃, from the density at the nucleus by a straight line that is fitted to the measured shifts of 26 sites. It spreads the shifts of Eu(II) about half as widely again as they are measured. For Eu(III) it has held only in oxides and a fluoride. Beside Cl and Br, r²SCAN left that ion partly divalent, and its shift 4 mm/s too low. We haven't compared this nucleus's calculated couplings with measured ones.", "Spin–orbit coupling is left out, which can move the gradients at and beside Eu. In our tests it moved some heavy elements' by next to nothing, and Bi's in Bi₂Se₃ by over half.", "The gradients are those of the magnetic state, whose order, uneven filling of the orbitals or slight distortion can give a site a gradient or an asymmetry that the structure's symmetry forbids.", "In a metal, Eu that is really trivalent or of intermediate valence can come out too nearly divalent, with a shift that is several mm/s too low.", "The remaining notes are on the crystal's structure and ground state.", "r²SCAN puts Eu's filled 4f levels too high, which narrows the gap of a compound of divalent Eu or closes it, and its volume can be 5% too small.", "r²SCAN can choose the wrong magnetic order in a metal."], "values": {"sites": {"Eu": {"isomer_shift_mm_per_s": -7.5, "quadrupole_coupling_mm_per_s": -3.13, "Vzz_1e21_V_per_m2": -2.49, "asymmetry": 0.28, "Vzz_axis": "along c"}}}, "structure": {"cell": {"a": 4.577, "b": 11.075, "c": 3.937}, "sites": [["Eu", "4c", 0, 0.1419, 0.25], ["Si", "4c", 0, 0.4345, 0.25]], "relaxed_in": "r²SCAN", "starting_structure": "a calculated one from the Materials Project"}, "ground_state": {"method": "r²SCAN", "program": "dft", "energy_above_hull_meV_per_atom": 0, "magnetic_order": "ferromagnetic"}, "notes_on_the_results": {"notes": ["No hyperfine field is given, since in our tests at Eu and Gd its contact part was 3 to 8 times the whole measured field."]}, "run_times": {"this_property": ["r²SCAN single point with electric field gradients, 2 runs (4 atoms, spin-polarised): 64 s (4,080 k-points) and 2.5 min (10,164 k-points) on 16 vCPUs (AMD EPYC)."]}}